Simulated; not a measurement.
{"subject": "Segregation of Cl to the coincidence interface of Ru(0001) with two sheets of graphene", "series": ["Guests at the coincidence interface of Ru(0001) with two sheets of graphene, in which the guest changes", "Cl at the interfaces of Ru (hcp), in which the other material or the faces that meet changes"], "method": "Plane-wave PAW r²SCAN+rVV10, at a cutoff of 450 eV, with no spin–orbit coupling, zero-point energy or entropy. The periodic cell has 155 sites and one guest for every 0.82 nm² of the interface, 9.7 Å from its images. Its size is fixed, and its second interface, whose atoms are held, is 15.4 Å away across the Ru. The learned potential PET-MAD proposed forms at the interface from 68 starts. r²SCAN+rVV10 relaxed 6 of those forms, mostly the likeliest to be lowest. The perfect crystal, in a cell of 96 sites, was searched likewise. The starts had the guest both on sites and in holes, and an atom that it replaces goes to the perfect crystal. A guest beside a vacancy wasn't tried, and a large one may lie lower there. Nor was it tried on the sites of the C or inside that, where it may lie lower. Relaxations ran to 0.015 eV/Å, looser than the program's default, on 6 k-points with a Gaussian smearing of 0.25 eV. Each energy is a single point on 31 k-points, at a smearing of 0.15 eV, with a search for lower electronic states, extrapolated to no smearing. In those the program solves a few k-points and interpolates to the rest, which isn't its default, and the search's trials take a coarser mesh. The other cells' meshes are about as dense. The other methods are such single points on r²SCAN+rVV10's lowest structures, scaled to their own volume of Ru: rev-vdW-DF2 (390 eV, lengths × 1.0054) and RPBE+D4 (390 eV, lengths × 1.0022). Neighbours are an element's atoms up to 1.25 times as far as its nearest. A segregation energy is a form's energy less that of the guest's lowest form in the perfect crystal, so a negative one means that the interface binds it. Whether the guest would dissolve or precipitate isn't tested.", "known_errors": "In our tests on 6 cases at interfaces, twice the area moved the lowest segregation energy by 0.04 eV on average (8% of the mean size, and at most 0.11 eV), and the change in the work of separation by 0.07 eV on average (8% of the mean size, and at most 0.18 eV). Harder searches on other potentials found a form over 0.05 eV lower, in the bulk or at the interface, in none of 20 random cases, and on the faces in 4 of 20. None of those tests had a compound wire or SiO2. ", "lab_check": "Too few measurements could be compared to pass or fail our segregation energies at interfaces. Against the only one, a loosely measured enthalpy at Al's interface with Al₂O₃, r²SCAN bound the guest too weakly, by 57% of the measured size.", "clean_interface": {"method": "r²SCAN+rVV10", "surface_cells_of_wire_and_partner": [13, 16], "angle_between_their_shortest_lattice_vectors_deg": 13.9, "wire_strain_percent": 0, "partner_principal_strains_percent": [-1.0, -1.0], "wire_thickness_A": 15.4, "partner_thickness_A": 6.3, "wire_atoms_in_a_full_layer": 13, "wire_atoms_added_at_the_interface": 0, "wires_outer_layers": [{"atoms": 13, "spacing_from_the_partners_first_layer_A": 2.46}], "pairs_across_the_interface": {"Ru-C": {"shortest_A": 2.22, "within_2.66_A": {"pairs_per_nm2": 19.5, "mean_A": 2.38}}}, "work_of_separation_J_m2": 0.72, "work_of_parting_one_layer_within_the_wire_J_m2": 6.76, "found_by": "learned potentials' searches over translations and the number of the wire's atoms, with the lowest forms relaxed in r²SCAN+rVV10. The orientation and termination were chosen, and the interface was kept sharp."}, "doubts": ["Some of these results are doubtful; see the notes after them."], "in_the_perfect_crystal": [{"form": "in place of Ru", "r²SCAN+rVV10": {"site_without_the_guest": {"neighbours": "12 Ru at a mean 2.66 Å", "Voronoi_volume_A3": 13.4}, "guest_off_that_site_A": 0.52, "guest_to_neighbours_A": {"Ru": [2.31, 2.31, 2.31, 2.8, 2.8, 2.81, 2.81, 2.81, 2.82]}, "guest_Voronoi_volume_A3": 14.0, "largest_move_of_the_host_A": 0.08, "guest_Bader_charge_e": -0.48, "guest_Hirshfeld_moment_muB": 0.0}, "rev-vdW-DF2": {"guest_Hirshfeld_moment_muB": 0.0}, "RPBE+D4": {"guest_Hirshfeld_moment_muB": 0.0}}], "at_the_interface": [{"form": "in place of Ru, 0.9 Å from the plane (the roomiest site)", "such_places_per_nm2": 3.66, "r²SCAN+rVV10": {"site_without_the_guest": {"neighbours": "9 Ru at a mean 2.64 Å and 8 C at a mean 3.23 Å", "Voronoi_volume_A3": 14.4}, "guest_off_that_site_A": 0.67, "guest_to_neighbours_A": {"Ru": [2.33, 2.36, 2.77, 2.79, 2.83, 2.89], "C": [2.84, 2.87, 2.9, 2.93, 2.97, 2.97, 3.41, 3.47]}, "guest_Voronoi_volume_A3": 15.5, "largest_move_of_the_host_A": 0.17, "guest_Bader_charge_e": -0.52, "guest_Hirshfeld_moment_muB": 0.0, "segregation_energy_eV": -3.1}, "rev-vdW-DF2": {"guest_Hirshfeld_moment_muB": 0.0}, "RPBE+D4": {"guest_Hirshfeld_moment_muB": 0.0}}, {"form": "in place of Ru, 0.9 Å from the plane", "such_places_per_nm2": 3.66, "r²SCAN+rVV10": {"site_without_the_guest": {"neighbours": "3 C at a mean 2.65 Å and 9 Ru at a mean 2.66 Å", "Voronoi_volume_A3": 13.5}, "guest_off_that_site_A": 0.68, "guest_to_neighbours_A": {"Ru": [2.33, 2.36, 2.58, 2.77, 2.89], "C": [2.82, 2.88, 2.89, 2.97, 3.0, 3.01, 3.38, 3.49]}, "guest_Voronoi_volume_A3": 15.3, "largest_move_of_the_host_A": 0.56, "guest_Bader_charge_e": -0.51, "guest_Hirshfeld_moment_muB": 0.0, "segregation_energy_eV": -2.96}}, {"form": "interstitial, 0.2 Å from the plane", "such_places_per_nm2": 3.66, "r²SCAN+rVV10": {"nearest_site_of_the_clean_cell_A": 1.82, "guest_to_neighbours_A": {"Ru": [2.13, 2.13, 2.16], "C": [2.29, 2.5, 2.59, 2.59]}, "guest_Voronoi_volume_A3": 12.4, "largest_move_of_the_host_A": 0.54, "guest_Bader_charge_e": -0.44, "guest_Hirshfeld_moment_muB": 0.0, "segregation_energy_eV": -1.13}}], "lowest_form": {"segregation_energy_eV": {"r²SCAN+rVV10": -3.1, "rev-vdW-DF2": -2.89, "RPBE+D4": -3.0}, "agreement": "The methods agree on the sign. In r²SCAN+rVV10, rev-vdW-DF2 and RPBE+D4 the interface binds the guest. They span 0.21 eV, or 7% of the largest."}, "cohesion": {"method": "The cell is parted between its two materials by 13 Å of vacuum, with a dipole correction, and relaxed. The change in the work of separation is the guest's energy on the faces less that in its lowest form at the interface (Rice and Wang's measure), so a positive one strengthens it and a negative one embrittles it. This is ideal brittle parting, with no plasticity, and it matters only as far as the guest gathers there. r²SCAN+rVV10 relaxed 6 of the potential's forms on the faces. The two materials stay joined at the cell's second interface.", "lab_check": "This sort missed its lab check, of the sign of a guest's effect on adhesion. With the guest in the lowest form that counted on either face, r²SCAN (in some cases r²SCAN+rVV10) had the right sign in 12 of 13 cases where it lowers a measured adhesion, and in 6 of 11 where it raises one (3 of 11 before we found values on oxides' faces unsound, and stopped counting them). With the guest kept on the wire's face those were 9 of 13 and 9 of 11. Most of the measurements are loose, and a bare face can be far more reactive than a real one.", "with_the_guest_on_the_face_of_the_wire": {"form": "added, 1.9 Å beyond the outermost plane of the face of Ru", "r²SCAN+rVV10": {"guest_to_neighbours_A": {"Ru": [2.48, 2.48, 2.48]}, "largest_move_of_the_host_A": 0.11, "guest_Bader_charge_e": -0.49, "guest_Hirshfeld_moment_muB": 0.0, "change_in_work_function_eV": -0.07, "segregation_energy_eV": -6.47}, "rev-vdW-DF2": {"guest_Hirshfeld_moment_muB": 0.0}, "RPBE+D4": {"guest_Hirshfeld_moment_muB": 0.0}, "change_in_work_of_separation_eV_per_guest": {"r²SCAN+rVV10": -3.37, "rev-vdW-DF2": -3.12, "RPBE+D4": -3.13}, "at_this_coverage": {"r²SCAN+rVV10": {"J_m2": -0.66, "percent_of_the_clean_work": -91.6}}, "agreement": "The methods agree on the sign. In r²SCAN+rVV10, rev-vdW-DF2 and RPBE+D4 it lowers the work of separation of the interface. They span 0.25 eV, or 7% of the largest."}, "with_the_guest_on_the_face_of_the_other_material": {"form": "added, 2.9 Å beyond the outermost plane of the face of C", "r²SCAN+rVV10": {"guest_to_neighbours_A": {"C": [2.9, 3.18, 3.21, 3.29]}, "largest_move_of_the_host_A": 0.06, "guest_Bader_charge_e": -0.47, "guest_Hirshfeld_moment_muB": 0.45, "change_in_work_function_eV": 2.54, "segregation_energy_eV": -3.28}, "rev-vdW-DF2": {"guest_Hirshfeld_moment_muB": 0.45}, "RPBE+D4": {"guest_Hirshfeld_moment_muB": 0.45}, "change_in_work_of_separation_eV_per_guest": {"r²SCAN+rVV10": -0.18, "rev-vdW-DF2": -0.16, "RPBE+D4": -0.13}, "at_this_coverage": {"r²SCAN+rVV10": {"J_m2": -0.04, "percent_of_the_clean_work": -4.9}}, "agreement": "The methods agree on the sign. In r²SCAN+rVV10, rev-vdW-DF2 and RPBE+D4 it lowers the work of this parting, which isn't the easiest. They span 0.05 eV, or 28% of the largest."}}, "structure": {"about": "The lowest form at the interface, relaxed in r²SCAN+rVV10, in Å, from the guest outwards. The interface is normal to z.", "cell": [[9.439, 2.335, 0.0], [-6.742, 7.006, 0.0], [-5.394, 1.557, 21.679]], "atoms": "Cl 0.00 0.00 0.00; Ru 1.34 1.86 -0.40; Ru -1.43 1.84 -0.39; Ru 2.69 -0.57 -0.32; Ru 1.31 0.22 -2.46; Ru -1.40 0.21 -2.45; C -1.12 0.01 2.61; C -0.11 0.99 2.69; Ru -2.82 -0.56 -0.33; C -0.77 -1.35 2.44; C 1.25 0.60 2.58; C 1.57 -0.76 2.40; C 0.57 -1.73 2.35; Ru 1.28 -2.90 -0.37; Ru -0.06 -2.09 -2.44; Ru -1.40 -2.92 -0.35; C -2.45 0.40 2.34; C -0.45 2.35 2.51; Ru -0.05 2.56 -2.42; C -1.77 -2.30 2.09; C 2.24 1.58 2.32; C 2.90 -1.13 2.01; C 0.90 -3.06 1.94; C -1.78 2.72 2.26; C -2.79 1.76 2.20; C -3.45 -0.56 2.00; C 0.56 3.32 2.28; C 1.90 2.93 2.21; Ru 2.63 -2.09 -2.40; C -3.12 -1.91 1.95; Ru -0.03 4.15 -0.38; Ru -2.72 -2.10 -2.41; C 3.58 1.19 2.04; C -1.46 -3.66 1.89; C 3.92 -0.17 1.95; Ru 4.03 1.79 -0.37; Ru 2.66 2.58 -2.45; C -0.11 -4.06 1.86; Ru -4.08 1.83 -0.40; Ru -2.75 2.59 -2.44; C 3.26 -2.51 1.89; C 2.25 -3.48 1.86; Ru -0.05 -0.55 -4.54; Ru 3.99 0.24 -2.43; Ru -4.09 0.24 -2.43; Ru 4.01 -2.89 -0.34; C -4.13 2.14 1.85; Ru 1.30 1.80 -4.56; Ru -1.40 1.79 -4.56; C -4.83 -0.18 1.89; Ru 2.65 -0.54 -4.55; Ru -2.75 -0.54 -4.55; Ru 5.32 -0.55 -0.42; Ru 1.30 -2.88 -4.56; Ru -1.40 -2.88 -4.56; C 0.28 -0.36 5.58; C -5.17 1.18 1.83; C 5.29 -0.56 1.80; C -0.73 -1.33 5.51; C -0.05 1.01 5.65; C 1.63 -0.75 5.51; C 4.61 -2.93 1.95; C -1.40 1.40 5.58; C -2.08 -0.94 5.50; C 0.96 1.98 5.58; C -2.41 0.43 5.51; C -0.39 -2.69 5.40; C 2.64 0.23 5.50; C 1.97 -2.11 5.40; C 2.31 1.59 5.51; Ru 5.33 -2.11 -2.44; C 5.63 -1.94 1.88; C 0.96 -3.08 5.34; Ru 4.00 1.79 -4.56; Ru -4.09 1.79 -4.56; C -1.74 2.76 5.51; C 0.62 3.34 5.51; Ru -5.44 2.56 -2.45; C -3.09 -1.91 5.42; C -3.76 0.82 5.40; C -1.40 -3.67 5.38; C -0.73 3.73 5.50; Ru 3.99 -2.87 -4.55; Ru 2.65 4.13 -4.56; C 3.99 -0.16 5.42; C 3.32 -2.49 5.38; Ru 1.30 0.23 -6.69; Ru -1.40 0.24 -6.69; C -2.75 -3.27 5.41; C -3.09 3.15 5.40; C -6.54 1.57 1.85; Ru -0.05 -2.10 -6.68; Ru -6.79 1.76 -0.40; Ru 5.35 -0.54 -4.54; C -4.10 2.18 5.34; C 4.33 -1.52 5.41; Ru -0.05 2.57 -6.67; C -4.43 -1.52 5.41; C -4.77 -0.16 5.38; Ru 2.64 -2.10 -6.67; C 6.97 -2.35 1.92; Ru 2.65 2.57 -6.69; Ru -2.75 2.57 -6.69; Ru 4.00 0.23 -6.69; Ru -4.10 0.23 -6.69; C -5.45 2.57 5.30; C 5.68 -1.91 5.42; Ru 1.30 -4.44 -6.69; C -6.12 0.23 5.40; C -6.46 1.59 5.34; Ru 6.69 -2.88 -4.55; Ru 8.04 -2.11 -2.44; Ru -0.05 1.01 8.68; Ru 5.34 -2.10 -6.68; Ru -0.05 -0.54 -8.80; Ru 1.31 -1.33 8.69; Ru -1.40 -1.33 8.69; Ru 1.30 1.79 -8.82; Ru -1.40 1.79 -8.82; Ru 2.65 1.01 8.69; Ru -2.76 1.00 8.69; Ru 2.65 -0.55 -8.82; Ru -2.75 -0.55 -8.82; Ru 1.30 -2.88 -8.82; Ru -1.40 -2.88 -8.82; Ru -1.40 3.35 8.69; Ru 6.69 0.24 -6.67; Ru 4.00 -1.33 8.70; C -7.80 1.98 5.40; Ru -4.11 -1.33 8.70; Ru -2.75 -3.65 8.70; Ru 4.00 1.79 -8.82; Ru -4.09 1.79 -8.82; Ru 4.00 -2.88 -8.81; Ru -4.10 3.34 8.70; Ru -5.45 1.01 8.70; Ru 5.34 -0.54 -8.82; Ru 8.04 -2.10 -6.69; Ru -0.05 -0.55 10.73; Ru 1.29 1.79 10.73; Ru -1.40 1.79 10.73; Ru 2.65 -0.55 10.73; Ru -2.75 -0.55 10.74; Ru -1.40 -2.88 10.74; Ru 6.69 -2.88 -8.81; Ru -6.79 3.35 8.70; Ru -4.10 1.78 10.73; Ru -2.74 4.12 10.74; Ru -4.10 -2.88 10.74; Ru -8.14 1.02 8.69; Ru -5.45 -0.55 10.73; Ru -5.44 4.13 10.74; Ru -6.79 1.79 10.73; Ru 9.39 -2.88 -8.81; Ru -9.49 1.79 10.74"}, "notes_on_the_results": {"doubts": ["In RPBE+D4, at the interface, the program questioned a state or an energy (dispersion_reference_change)."]}, "run_times": ["r²SCAN+rVV10 stresses of the perfect crystal, for its lattice, in the DFT code (2 atoms): 25 s on 16 vCPUs (AMD EPYC).", "relaxations with the learned potential PET-MAD, which propose the guest's sites, 3 runs (96 to 155 atoms): 103 to 471 s each on 16 vCPUs (AMD EPYC).", "r²SCAN+rVV10 relaxation, 24 runs (96 to 156 atoms): 114 to 2,156 s each on 8 vCPUs (AMD EPYC, Intel Xeon, Intel Xeon 6975P-C).", "r²SCAN+rVV10 single point, with a search for lower electronic states, in the DFT code, 2 runs (96 atoms): 663 to 807 s each on 8 vCPUs (AMD EPYC).", "rev-vdW-DF2 stresses of the perfect crystal, for its lattice, in the DFT code (2 atoms): 16 s on 16 vCPUs (AMD EPYC).", "rev-vdW-DF2 single point, with a search for lower electronic states, in the DFT code, 2 runs (96 atoms): 487 to 1,431 s each on 8 vCPUs (AMD EPYC, Intel Xeon).", "RPBE+D4 stresses of the perfect crystal, for its lattice, in the DFT code (2 atoms): 14 s on 16 vCPUs (AMD EPYC).", "RPBE+D4 single point, with a search for lower electronic states, in the DFT code, 2 runs (96 atoms): 320 to 342 s each on 8 vCPUs (AMD EPYC).", "r²SCAN+rVV10 single point, with a search for lower electronic states, in the DFT code (155 atoms): 1,586 s on 16 vCPUs (Intel Xeon).", "r²SCAN+rVV10 single point, with a search for lower electronic states, in the DFT code, 7 runs (155 to 156 atoms): 52 to 80 s each on one H100.", "rev-vdW-DF2 single point, with a search for lower electronic states, in the DFT code, 5 runs (155 to 156 atoms): 27 to 37 s each on one H100.", "rev-vdW-DF2 single point, with a search for lower electronic states, in the DFT code (155 atoms): 34 s on one H200.", "RPBE+D4 single point, with a search for lower electronic states, in the DFT code, 5 runs (155 to 156 atoms): 23 to 37 s each on one H100.", "RPBE+D4 single point, with a search for lower electronic states, in the DFT code (155 atoms): 34 s on one H200.", "r²SCAN+rVV10 single point, with a search for lower electronic states, in the DFT code (155 atoms): 67 s on one H200."]}